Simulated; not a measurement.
{"formula": "MnScInS3", "space_group": "Pnma", "property": "effective masses", "method": {"name": "r²SCAN without spin–orbit coupling or phonons, as the bare bands' conductivity masses, averaged over each edge's carriers at 300 K", "program": "The DFT code and BoltzTraP2 26.3.1", "known_error": "We have no test on magnets, whose masses depend strongly on the functional."}, "notes": ["A carrier's mass is the harmonic mean over directions.", "The distance to the next band is the least at one k-point, among the states within 0.1 eV of the edge.", "The masses are averaged over magnetic domains.", "Spin–orbit coupling on its heavy atoms can change the masses markedly.", "The moments are held in their order, which a real crystal may have lost at 300 K. Another order, even of nearly the same energy, can halve or double a heavy mass.", "The remaining notes are on the crystal's structure and ground state.", "r²SCAN can choose the wrong magnetic order, or give one to a crystal that really has none."], "caution": "The crystal's structure or ground state is in some doubt; see the notes after the results.", "values": {"electron_mass_mₑ": 1.0, "electron_masses_by_direction_mₑ": {"along b": 0.45, "along a": 1.7, "along c": 10}, "electron_density_of_states_mass_mₑ": 2.4, "effective_density_of_conduction_states_at_300_K_per_cm3": 9.2e+19, "distance_to_the_next_conduction_band_of_its_spin_eV": 0.0, "hole_mass_mₑ": 2.0, "hole_masses_by_direction_mₑ": {"along a": 1.4, "along b": 2.4, "along c": 2.7}, "hole_density_of_states_mass_mₑ": 3.2, "effective_density_of_valence_states_at_300_K_per_cm3": 1.4e+20, "distance_to_the_next_valence_band_of_its_spin_eV": 0.0}, "structure": {"cell": {"a": 8.94, "b": 3.739, "c": 15.248}, "sites": [["Mn", "4c", 0.2303, 0.25, 0.1369], ["Sc", "4c", 0.3436, 0.25, 0.4387], ["In", "4c", -0.0031, 0.25, 0.6644], ["S", "4c", 0.2067, 0.25, 0.2927], ["S", "4c", 0.3259, 0.25, 0.9894], ["S", "4c", 0.4569, 0.25, 0.6017]], "relaxed_in": "r²SCAN", "starting_structure": "a calculated one from the Open Quantum Materials Database"}, "ground_state": {"method": "r²SCAN", "program": "dft", "energy_above_hull_meV_per_atom": 79, "magnetic_order": "antiferromagnetic"}, "notes_on_the_results": {"notes": ["The magnetic cell is twice as large as the crystal's primitive cell. That folds the bands, so the next band can be the same one, brought from another wavevector.", "The remaining notes are on the crystal's structure and ground state.", "Without a U, the gap in r²SCAN of a compound with moments on an open d shell can be several times too narrow."]}, "run_times": {"this_property": ["r²SCAN single point with band energies, 11 runs (48 atoms, 40 k-points, spin-polarised): from 26 s (bands at 2 k-points) to 5.1 min (bands at 160 k-points) on 16 vCPUs, summing to 35 min.", "BoltzTraP2, band interpolation and Boltzmann transport (48 atoms, 28 bands, 625 irreducible k-points): 25 s on 4 vCPUs (AMD EPYC).", "Together these used 9.4 vCPU-hours."]}}